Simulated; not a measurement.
{"formula": "YW2Si2C", "space_group": "P4/mmm", "property": "optical response and colour of a metal", "method": {"name": "r²SCAN", "program": "dft", "known_error": "In our tests on 21 metals, its reflectance near 633 nm missed the measured one by 4 percentage points in the median, but by 19 to 28 in copper, TiN and AuAl₂, and in an earlier test by 38 in VN."}, "notes": ["The spectrum is that of independent particles, without local fields or spin–orbit coupling. The free electrons' damping isn't calculated, but taken as 0.1 eV. The transitions between bands are smeared by 0.1 eV, and their lifetimes, which would smooth peaks and dips, are left out.", "A reflectance is a flat surface's at normal incidence, and the colour is that of its mirror reflection in daylight. They and ε are means over polarisations. The film is free-standing and has that mean ε, and the sunlight is AM1.5G. The sphere is far smaller than the wavelength, and a value for a range is a mean over photon energy. The dip is the lowest clear local minimum from 390 to 750 nm, and its place is only rough.", "The lowest plasmon is taken as the first energy at which ε₁ rises through zero with an ε₂ under 2, or under 5 if that zero is sharp. The strongest peak of energy loss can lie far higher. Over 8 eV ε₁ often grazes zero, so the plasmon can be many eV wide, and another zero could have counted. Its energy hasn't been tested against measurement."], "structure": {"cell": {"a": 4.197, "c": 5.312}, "sites": [["Y", "1a", 0, 0, 0], ["W", "2e", 0, 0.5, 0.5], ["Si", "2h", 0.5, 0.5, 0.2192], ["C", "1b", 0, 0, 0.5]], "relaxed_in": "r²SCAN", "starting_structure": "a calculated one from the Alexandria database"}, "values": {"unscreened_plasma_energy_of_free_electrons_eV": 4.3, "least_unscreened_plasma_energy_over_polarisations_eV": 3.95, "polarisation_of_plasmon_and_onset": "across c", "lowest_plasmon_eV": 19.7, "interband_onset_eV": null, "reflectance_percent": {"450 nm": 48, "550 nm": 55, "633 nm": 53, "650 nm": 52}, "permittivity_at_633_nm": {"ε1": 6.8, "ε2": 23}, "dip_in_reflectance": {"wavelength_nm": 400, "reflectance_percent": 44}, "interband_ε2": {"0.5 eV": 39, "0.75 eV": 33, "1 eV": 27, "1.25 eV": 21, "1.5 eV": 21, "2 eV": 24, "3 eV": 14, "5 eV": 8.7}, "colour_CIELAB": {"L*": 79, "a*": -4, "b*": 6, "C*": 7}, "sunlight_absorbed_by_an_opaque_piece_percent": 45, "daylight_through_a_10_nm_film_percent": 19, "width_of_hyperbolic_range_eV": 0.0, "absorption_of_a_small_sphere_in_water_um2_per_um3": {"400 to 700 nm": 14, "700 to 1350 nm": 5.6}, "mean_interband_ε2_from_800_to_2500_nm": 28}, "ground_state": {"method": "r²SCAN", "program": "dft", "energy_above_hull_meV_per_atom": 85, "magnetic_order": "none"}, "notes_on_the_results": {"notes": ["The free electrons' plasma energy is 4.30 eV (4.5 across c and 4.0 along c). The plasmon is given for light polarised across c, where the crystal conducts best. That polarisation's ε₁ first rises through zero at 1.12 eV, but with an ε₂ of 23 that is too damped to count as a plasmon. The lowest zero that is sharp, or has little loss, is the plasmon at 19.70 eV.", "For light polarised across c, the ε₂ of the transitions between bands is already over 1 at 0.3 eV, the lowest energy that is looked at, so no onset is given. A clear window, in which it stays under 1 just above the plasmon, is looked for only where the plasmon lies under 5 eV.", "At 633 nm, depending on the polarisation, it reflects 53% across c and 51% along c, a contrast of 2 points.", "The absorption of a small sphere of it in water has no strong, clear peak between 0.5 and 5 eV, but rises to 52 μm² per μm³ by 5 eV. The sphere's plasmon needs ε₁ near −3.5 and a small ε₂.", "From 4.70 eV to 5.39 eV, ε₁ is negative for one polarisation and positive for another, and that is the widest of several such stretches. But to count as hyperbolic it has to be larger in size than ε₂ in both, and no such range is 0.05 eV wide. Within that stretch it comes nearest at 4.83 eV, where ε is −1.7 + 9.4i across c and 1.3 + 7.3i along c."]}, "run_times": {"this_property": ["r²SCAN single point with independent-particle optics (6 atoms, 640 k-points, 320-point k-mesh for the optics, 71 bands, k·p interpolation between the k-points): 36 s on 4 vCPUs (Intel Xeon)."]}}